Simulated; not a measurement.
{"formula": "Sc2IrPt", "space_group": "P4/mmm", "property": "electric field gradients and quadrupole couplings", "method": {"name": "r²SCAN", "program": "dft", "known_error": "These runs use's own PAW data, which differ from the ground state's."}, "notes": ["The gradients are for atoms at rest. Vzz is the tensor's principal value of largest size. A coupling is the size of eQVzz/h, for the isotope's tabulated quadrupole moment Q (Stone, IAEA, INDC(NDS)-0833, 2021).", "Spin–orbit coupling is left out, which can move the gradients at and beside Ir and Pt. In our tests it moved some heavy elements' by next to nothing, and Bi's in Bi₂Se₃ by over half.", "We haven't compared a gradient at Pt with measurement, so the known error doesn't cover it."], "caution": "Some of these results are doubtful; see the notes after them.", "structure": {"cell": {"a": 4.635, "c": 3.192}, "sites": [["Sc", "2e", 0, 0.5, 0.5], ["Ir", "1a", 0, 0, 0], ["Pt", "1c", 0.5, 0.5, 0]], "relaxed_in": "r²SCAN", "starting_structure": "a calculated one from the Alexandria database"}, "values": {"sites": {"Sc": {"Vzz_1e21_V_per_m2": -1.25, "asymmetry": 0.24, "isotope": "45Sc", "quadrupole_coupling_size_MHz": 6.65, "highest_NQR_line_MHz": 1.42}, "Ir": {"Vzz_1e21_V_per_m2": -10.2, "asymmetry": 0.0, "Vzz_axis": "along c", "isotope": "191Ir", "quadrupole_coupling_size_MHz": 202, "highest_NQR_line_MHz": 101}, "Pt": {"Vzz_1e21_V_per_m2": 1.27, "asymmetry": 0.0}}}, "ground_state": {"method": "r²SCAN", "program": "dft", "energy_above_hull_meV_per_atom": 25, "magnetic_order": "none"}, "notes_on_the_results": {"notes": ["By Löwdin's projections in the DFT code, Ir's d orbitals hold 8.16 electrons, and dxy + dx²−y² − (dxz + dyz)/2 − dz² is +0.07, with z along the axis of Vzz. These counts move charge from anions to cations, so they compare only between sites with like neighbours, and to about 0.03 electron. A positive imbalance makes Vzz more positive, but uneven p orbitals, which aren't counted, often outweigh it.", "The gradient at Pt is what is left of large parts that cancel.", "The gradient at Ir is less sure than the known error says.", "At Sc and Pt, a coarser mesh of k-points may change the gradient by up to a quarter, or by 0.04 × 10²¹ V/m² where it is small.", "The remaining notes are on the crystal's structure and ground state.", "The crystal's relaxation began in space group Cmmm with 4 atoms in the primitive cell, and ended within 0.03 Å of the higher symmetry of space group P4/mmm.", "Another structure of this formula, one from Alexandria in space group P4/mmm too but with its atoms arranged differently, lies 11 meV per atom below the crystal."]}, "run_times": {"this_property": ["r²SCAN single point with electric field gradients (4 atoms, 14,450 k-points): 2.1 min on 4 vCPUs (Intel Xeon).", "r²SCAN single point with electric field gradients on a coarser k-mesh as a check (4 atoms, 5,508 k-points): 65 s on 4 vCPUs (Intel Xeon).", "r²SCAN single point (4 atoms, 2,940 k-points): 42 s on 4 vCPUs (Intel Xeon).", "Together these used 16 vCPU-minutes."]}}